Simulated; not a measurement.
{"formula": "CoNpF6", "space_group": "R-3m", "property": "Bader charges", "method": {"name": "r²SCAN+U (U = 2.3 eV on Co and 1 eV on Np), with Bader's analysis of the density", "program": "our DFT code", "known_error": "In our tests on over 100 crystals, our DFT code's and VASP's mean charges of an element differed by 0.01 e in the median, and by about 0.3 e at most, in perchlorates, where our DFT code's match a calculation with all the electrons."}, "notes": ["A Bader charge is not an oxidation state: in a salt it's usually smaller, and in an alloy it also counts how the atoms share the space.", "Our own script averages the atoms' charges, and gives any maximum of the density on a bond between two like atoms of a non-metal or metalloid to those atoms.", "The values leave out spin–orbit coupling.", "The remaining notes are on the crystal's structure and ground state.", "The ground state's moments on neptunium are the spins alone, without the orbital moments that spin–orbit coupling brings. The real moments on neptunium, and their order, may be quite different, or they may vanish.", "An order of f orbitals can distort a crystal far more here than it really does.", "In our tests on five chlorides and bromides, the gap in r²SCAN with a U was up to 1.5 eV too narrow. We have tested no fluoride, whose gap may be several eV too narrow.", "r²SCAN+U can choose the wrong magnetic order, or give one to a crystal that really has none."], "structure": {"cell": {"a": 5.972, "c": 14.405}, "sites": [["Co", "3a", 0, 0, 0], ["Np", "3b", 0, 0, 0.5], ["F", "18h", 0.1617, 0.8383, 0.0797]], "relaxed_in": "r²SCAN+U (U = 2.3 eV on Co and 1 eV on Np)", "starting_structure": "a calculated one from the Alexandria database"}, "values": {"mean_charges_e": {"Co": 1.61, "Np": 2.84, "F": -0.74}, "mean_basin_volumes_Å3": {"Co": 9.1, "Np": 17.1, "F": 16.8}}, "ground_state": {"method": "r²SCAN+U", "program": "our DFT code", "energy_above_hull_meV_per_atom": 53, "magnetic_order": "ferromagnetic"}, "notes_on_the_results": {"notes": ["The basins leave out 14% of the cell, where the density is under 0.001 electrons per bohr³.", "The remaining notes are on the crystal's structure and ground state.", "The crystal's relaxation began in space group Fm-3m with 8 atoms in the primitive cell, and didn't keep that symmetry."]}, "run_times": {"this_property": ["Our DFT code, r²SCAN+U single point with Bader charges (8 atoms, 8×8×8 k-mesh, spin-polarised): 42 s on 4 vCPUs (Intel Xeon)."]}}